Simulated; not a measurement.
{"formula": "BiWO4F", "space_group": "C2/m", "property": "phonon spectrum", "method": {"name": "harmonic phonons by finite displacements in r²SCAN", "program": "The DFT code for the forces and phonopy 4.13 for the interpolation, with our own scripts for the force constants and sums", "known_error": "In our tests of r²SCAN on insulators without moments, the highest optical frequency at Γ, without any longitudinal shift, was typically 1.3% from the measured one (91 crystals) and the entropy at 298 K 1.2% (62), with nine in ten within about 6 and 4%, but one soft polar mode was 30% too low."}, "notes": ["The force constants are from frozen waves at 6 distinct wavevectors, on a superlattice that is at least 12 Å across. One further wave was calculated apart, and the interpolation doesn't use it.", "The LO–TO splitting is from Born charges and ε∞ found by perturbation theory with r²SCAN.", "The optical frequencies at Γ are without the shift of the longitudinal modes.", "The sums over the modes are given whether or not the crystal survives to each temperature, and leave out anharmonicity and thermal expansion.", "An instability between the calculated wavevectors could be missed, as could a weak one to a uniform strain.", "The Debye temperature is that of a Debye spectrum with the same mean frequency, and can lie far from the usual one, which rests on the sound waves.", "Wavevectors q are in the reciprocal axes of the conventional cell.", "The vibrations are calculated without spin–orbit coupling, which can shift them with such heavy atoms.", "The remaining notes are on the crystal's structure and ground state.", "With spin–orbit coupling a gap in r²SCAN is usually too narrow, so it needn't be nearer the real one than the gap without."], "caution": "Some of these results are doubtful; see the notes after them.", "values": {"has_imaginary_modes": false, "highest_frequency_cm-1": 994, "optical_frequencies_at_gamma_cm-1": [36, 44, 44, 54, 57, 80, 85, 92, 105, 113, 118, 133, 141, 146, 154, 165, 171, 237, 257, 273, 287, 304, 307, 310, 312, 318, 321, 337, 344, 372, 378, 758, 766, 817, 828, 852, 874, 984, 990], "highest_longitudinal_frequency_at_gamma_cm-1": 993, "frequencies_at_zone_boundary_cm-1": {"q = (1, 0, 0)": [16, 27, 40, 44, 57, 62, 63, 66, 70, 74, 91, 97, 109, 127, 129, 152, 164, 167, 175, 175, 249, 257, 274, 281, 297, 307, 307, 310, 315, 337, 342, 363, 365, 374, 757, 771, 816, 844, 887, 923, 984, 985], "q = (0, 0, 1/2)": [26, 30, 38, 40, 51, 52, 54, 66, 83, 89, 103, 106, 113, 116, 121, 150, 151, 159, 166, 193, 256, 259, 264, 296, 300, 309, 312, 319, 324, 335, 337, 339, 373, 384, 758, 766, 817, 842, 848, 966, 986, 991], "q = (1, 0, 1/2)": [32, 33, 44, 46, 58, 61, 70, 79, 87, 92, 103, 104, 105, 133, 133, 135, 152, 171, 177, 194, 230, 261, 263, 281, 297, 307, 309, 309, 330, 336, 341, 355, 362, 374, 758, 770, 814, 839, 900, 922, 987, 987], "q = (1/2, 1/2, 1/2)": [36, 49, 50, 56, 62, 67, 76, 83, 89, 92, 98, 99, 112, 131, 136, 150, 164, 175, 181, 192, 243, 264, 278, 286, 294, 296, 307, 312, 314, 323, 326, 344, 374, 383, 787, 795, 826, 843, 894, 906, 984, 992], "q = (1/2, 1/2, 0)": [37, 40, 53, 55, 61, 64, 73, 80, 86, 92, 100, 101, 113, 126, 149, 152, 166, 167, 182, 194, 236, 264, 276, 283, 292, 298, 301, 309, 320, 325, 337, 342, 381, 395, 789, 795, 824, 846, 871, 928, 984, 986]}, "dispersion_cm-1": {"(ζ, 0, 0)": {"ζ = 0": [0, 0, 0, 36, 44, 44, 54, 57, 85, 92, 104, 105, 118, 133, 141, 146, 147, 154, 165, 172, 247, 257, 273, 296, 304, 307, 311, 312, 318, 337, 338, 344, 372, 428, 758, 766, 817, 841, 852, 944, 990, 993], "ζ = 1/2": [10, 29, 43, 47, 55, 58, 61, 62, 76, 80, 99, 104, 111, 122, 135, 150, 162, 163, 167, 169, 247, 257, 267, 285, 303, 305, 312, 314, 325, 332, 337, 347, 380, 404, 757, 769, 817, 840, 867, 939, 985, 990], "ζ = 1": [16, 27, 40, 44, 57, 62, 63, 66, 70, 74, 91, 97, 109, 127, 129, 152, 164, 167, 175, 175, 249, 257, 274, 281, 297, 307, 307, 310, 315, 337, 342, 363, 365, 374, 757, 771, 816, 844, 887, 923, 984, 985]}, "(0, ζ, 0)": {"ζ = 0": [0, 0, 0, 36, 44, 44, 54, 57, 81, 85, 92, 113, 118, 132, 133, 141, 154, 163, 171, 205, 237, 269, 273, 287, 304, 307, 311, 312, 318, 321, 337, 344, 372, 378, 766, 817, 828, 852, 874, 904, 984, 990], "ζ = 1/2*": [18, 32, 45, 55, 65, 69, 72, 80, 82, 89, 97, 104, 105, 134, 138, 153, 173, 174, 177, 195, 241, 272, 279, 286, 289, 300, 303, 309, 315, 320, 340, 346, 375, 376, 791, 796, 817, 845, 901, 911, 983, 987], "ζ = 1": [16, 27, 40, 44, 57, 62, 63, 66, 70, 74, 91, 97, 109, 127, 129, 152, 164, 167, 175, 175, 249, 257, 274, 281, 297, 307, 307, 310, 315, 337, 342, 363, 365, 374, 757, 771, 816, 844, 887, 923, 984, 985]}, "(0, 0, ζ)": {"ζ = 0": [0, 0, 0, 36, 44, 44, 54, 57, 84, 85, 92, 105, 118, 133, 141, 146, 153, 154, 165, 172, 257, 258, 273, 301, 304, 307, 312, 313, 318, 330, 337, 344, 372, 394, 758, 766, 817, 840, 852, 968, 986, 990], "ζ = 1/4*": [16, 24, 35, 41, 41, 46, 56, 58, 83, 88, 96, 108, 112, 124, 135, 147, 150, 154, 169, 183, 256, 260, 269, 301, 304, 304, 309, 320, 321, 332, 336, 342, 372, 389, 758, 766, 817, 840, 850, 967, 986, 990], "ζ = 1/2": [26, 30, 38, 40, 51, 52, 54, 66, 83, 89, 103, 106, 113, 116, 121, 150, 151, 159, 166, 193, 256, 259, 264, 296, 300, 309, 312, 319, 324, 335, 337, 339, 373, 384, 758, 766, 817, 842, 848, 966, 986, 991]}}, "density_of_states": {"bin_width_cm-1": 50, "percent_of_modes": [8, 18, 11, 10, 2, 10, 16, 5, 0, 0, 0, 0, 0, 0, 0, 4, 5, 2, 2, 5]}, "mean_frequency_cm-1": 319, "mean_frequency_by_element_cm-1": {"Bi": 102, "W": 198, "O": 422, "F": 240}, "debye_temperature_of_the_mean_frequency_K": 611, "widest_gap_cm-1": 326, "branch_groups": [{"branches": 20, "range_cm-1": [0, 205], "kinetic_energy_percent": {"O": 37, "Bi": 29, "W": 23, "F": 11}}, {"branches": 14, "range_cm-1": [230, 430], "kinetic_energy_percent": {"O": 67, "F": 26}}, {"branches": 6, "range_cm-1": [756, 973], "kinetic_energy_percent": {"O": 88, "W": 11}}, {"branches": 2, "range_cm-1": [980, 994], "kinetic_energy_percent": {"O": 99}}], "zero_point_energy_meV_per_atom": 59.2, "vibrational_free_energy_meV_per_atom": {"50 K": 58, "100 K": 54, "200 K": 38, "298 K": 12, "600 K": -102, "1000 K": -309}, "vibrational_entropy_J_per_K_mol_atoms": {"50 K": 4.6, "100 K": 10.9, "200 K": 21.0, "298 K": 28.4, "600 K": 43.5, "1000 K": 55.6}, "isochoric_heat_capacity_J_per_K_mol_atoms": {"50 K": 6.6, "100 K": 11.8, "200 K": 17.2, "298 K": 19.8, "600 K": 23.1, "1000 K": 24.2}, "isochoric_specific_heat_at_298_K_J_per_g_K": 0.291, "mean_on_site_force_constant_N_per_m": {"Bi": 187, "W": 1071, "O": 263, "F": 81}, "rms_displacement_along_one_axis_at_298_K_Å": null, "rms_displacement_along_one_axis_at_0_K_Å": null, "rms_displacement_by_axis_at_298_K_Å": null}, "structure": {"cell": {"a": 9.812, "b": 7.468, "c": 7.184, "beta": 107.96}, "sites": [["Bi", "4i", 0.2009, 0, 0.1318], ["W", "4i", 0.3493, 0, 0.7108], ["O", "4i", 0.25, 0, 0.4574], ["O", "4i", 0.4665, 0, 0.2572], ["O", "8j", 0.1946, 0.3103, 0.1673], ["F", "4i", 0.0105, 0, 0.8266]], "relaxed_in": "r²SCAN", "starting_structure": "a calculated one from the Alexandria database"}, "ground_state": {"method": "r²SCAN", "program": "dft", "energy_above_hull_meV_per_atom": 41, "magnetic_order": "none"}, "notes_on_the_results": {"notes": ["No mode is imaginary at the wavevectors that were calculated. Between them the interpolation dips to 22i cm⁻¹ in a few modes, which is probably its own error. Calculated directly at q = (1/2, 0, 0), where it gave 20i, the lowest mode is 10 cm⁻¹. At its other dips, calculated directly, the lowest mode is 8 cm⁻¹ at q = (0, 1/4, 0).", "The zone's boundary is listed only where a wave doubles the cell. The softest mode there has 48% of its kinetic energy on W, 34% on Bi and 16% on O, and moves the atoms mostly along b.", "The displacements are unsettled and may be far off, and the sums at 50 to 200 K are less sure than the rest, since they rest on the longest waves, which the interpolation makes too soft.", "The dispersion's lines are in the reciprocal axes of the conventional cell, and run from Γ up to the wave that doubles the primitive cell. A point with * is interpolated, which is least sure for the lowest branches, and can make a real mode imaginary. At ζ = 0 the longitudinal modes have their shift for that direction. Here the interpolation may well make the lowest modes too soft.", "The remaining notes are on the crystal's structure and ground state.", "Without spin–orbit coupling, a wide gap in r²SCAN of an oxide of Bi is typically within about 10% of the measured edge of absorption."]}, "run_times": {"this_property": ["r²SCAN single point, 29 runs (14 atoms): from 26 s (4×4×4 k-mesh) to 77 s (80 k-points) on 4 vCPUs (Intel Xeon), summing to 17 min.", "r²SCAN single point, 105 runs: from 9 s (28 atoms, 32 k-points) to 3.5 min (112 atoms, 10 k-points) on 16 vCPUs, summing to 73 min.", "r²SCAN DFPT permittivity and Born charges with their ground state (14 atoms, 45 k-points, further k-points of its own for the field's response): 15 s on 16 vCPUs (Intel Xeon).", "phonopy, phonon spectrum and thermal properties from given force constants (14 atoms): 4 s on 4 vCPUs (AMD EPYC).", "phonopy, phonon density of states from given force constants (14 atoms): 3 s on 4 vCPUs (AMD EPYC).", "phonopy, phonon dispersion from given force constants (14 atoms): 2 s on 4 vCPUs (AMD EPYC).", "Together these used 21 vCPU-hours."]}}